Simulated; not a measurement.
{"formula": "BaTe2O6", "space_group": "Cmcm", "property": "Seebeck coefficient against doping and temperature", "of": {"carriers": "electrons"}, "method": {"name": "Boltzmann equation at a constant relaxation time, on HSE06's bands with spin–orbit coupling, as our own script fitted them to its levels and r²SCAN's", "program": "The DFT code and BoltzTraP2 26.3.1", "known_error": "In our only tests with gaps over 1 eV in r²SCAN, on three oxides and TiCoSb, whose gaps reach 2.2 eV, it fell short of all 14 measured coefficients, typically by a third."}, "notes": ["BoltzTraP2 interpolated the bands from 160 k-points that symmetry leaves distinct, and misses further points near the edges by about 1 meV.", "Each mass is that of one parabolic band with as many electrons and the same conductivity or Seebeck coefficient.", "The values without an axis are for grains of all orientations side by side.", "While one sign of carrier conducts, the coefficient depends on how the relaxation time changes with energy, and not on its length. The second set of values has scattering in proportion to the density of states, which in doped crystals missed measurements by more, nearly always falling short, and sometimes had the wrong sign.", "The highest power factor is sought among the dopings of 10¹⁷ to 10²¹ per cm³ that give the coefficient the carriers' own sign, and leave the Fermi level within 0.5 eV of the gap.", "Doping only moves the Fermi level in the static crystal's bands, which is crude at 10²¹ per cm³. Phonon drag and polarons are left out, and whether the crystal can be so doped or so heated isn't calculated.", "The remaining notes are on the crystal's structure and ground state.", "The gap in r²SCAN is typically 20 to 30% too narrow, by our tests."], "values": {"net_doping_per_cm3": [1e+18, 1e+19, 1e+20, 1e+21], "seebeck_coefficient_microvolt_per_K": {"300 K": [-512, -316, -137, -37], "600 K": [-603, -405, -215, -70], "900 K": [-656, -458, -264, -96]}, "seebeck_coefficient_with_scattering_by_density_of_states_microvolt_per_K": {"300 K": [-464, -270, -101, -26], "600 K": [-552, -354, -167, -48], "900 K": [-604, -406, -214, -68]}, "seebeck_coefficient_by_axis_microvolt_per_K": {"a": {"300 K": [-511, -315, -136, -38], "600 K": [-602, -405, -215, -68], "900 K": [-655, -457, -263, -92]}, "b": {"300 K": [-501, -304, -124, -4], "600 K": [-576, -378, -185, -18], "900 K": [-614, -416, -219, -35]}, "c": {"300 K": [-525, -328, -149, -47], "600 K": [-622, -425, -234, -86], "900 K": [-680, -482, -288, -116]}}, "conductivity_over_relaxation_time_1e18_per_ohm_m_s": {"300 K": [0.026, 0.26, 2.6, 23], "600 K": [0.026, 0.26, 2.5, 23], "900 K": [0.025, 0.25, 2.4, 22]}, "conductivity_over_relaxation_time_by_axis_1e18_per_ohm_m_s": {"a": {"300 K": [0.042, 0.42, 4.1, 37], "600 K": [0.04, 0.4, 4.0, 36], "900 K": [0.039, 0.39, 3.8, 34]}, "b": {"300 K": [0.018, 0.18, 1.7, 7.6], "600 K": [0.015, 0.15, 1.4, 7.0], "900 K": [0.013, 0.12, 1.2, 6.3]}, "c": {"300 K": [0.019, 0.19, 2.1, 25], "600 K": [0.021, 0.21, 2.2, 25], "900 K": [0.023, 0.23, 2.3, 25]}}, "fermi_level_above_the_conduction_band_bottom_eV": {"300 K": [-0.09, -0.03, 0.06, 0.29], "600 K": [-0.23, -0.11, 0.02, 0.28], "900 K": [-0.4, -0.22, -0.03, 0.27]}, "conductivity_mass_in_electron_masses": {"300 K": [1.1, 1.1, 1.1, 1.2], "600 K": [1.1, 1.1, 1.1, 1.2], "900 K": [1.1, 1.1, 1.2, 1.3]}, "seebeck_mass_in_electron_masses": {"300 K": [1.2, 1.2, 1.2, 1.2], "600 K": [1.2, 1.2, 1.2, 1.2], "900 K": [1.2, 1.2, 1.2, 1.1]}, "highest_power_factor_over_relaxation_time_1e10_W_per_m_K2_s": {"300 K": 4.9, "600 K": 14, "900 K": 23}, "doping_at_that_power_factor_per_cm3": {"300 K": 1e+20, "600 K": 3e+20, "900 K": 4e+20}, "seebeck_coefficient_at_that_power_factor_microvolt_per_K": {"300 K": -129, "600 K": -132, "900 K": -149}, "gap_of_these_bands_eV": 3.33}, "structure": {"cell": {"a": 5.598, "b": 12.87, "c": 7.363}, "sites": [["Ba", "4c", 0, 0.2796, 0.25], ["Te", "4a", 0, 0, 0], ["Te", "4c", 0, 0.5852, 0.25], ["O", "4c", 0, 0.7272, 0.25], ["O", "4c", 0, 0.953, 0.25], ["O", "16h", 0.2362, 0.1051, 0.0449]], "relaxed_in": "r²SCAN", "starting_structure": "a calculated one from the Materials Project"}, "ground_state": {"method": "r²SCAN", "program": "dft", "energy_above_hull_meV_per_atom": 0, "magnetic_order": "none"}, "notes_on_the_results": {"notes": ["The bands are r²SCAN's, corrected by a fit to HSE06's own levels at 38 k-points. Near the edges the fit misses a point that is left out of it by about 4 meV, on average.", "The bands have a gap of 3.33 eV, against a gap of 2.52 eV in r²SCAN with spin–orbit coupling.", "Within 0.3 eV of their bottom, the conduction bands have minima at Γ (one valley)."]}, "run_times": {"this_property": ["r²SCAN+SOC single point with band energies, 6 runs (18 atoms, 45 k-points): from 11 s (bands at 6 k-points) to 38 s (bands at 76 k-points) on 16 vCPUs (AMD EPYC), summing to 2.3 min.", "Gaussian-process model of a hybrid's correction to the bands, 3 runs: 1 s each on 4 vCPUs, summing to 3 s.", "HSE06+SOC single point with band energies, 4 runs (18 atoms, 3×3×3 k-mesh, light settings): from 61 s (bands at 6 k-points) to 80 s (bands at 9 k-points) on 32 vCPUs (AMD EPYC), summing to 4.6 min.", "BoltzTraP2, band interpolation and Boltzmann transport (18 atoms, 8 bands, 160 irreducible k-points): 4 s on 4 vCPUs (AMD EPYC).", "BoltzTraP2, band interpolation and search for valleys (18 atoms, 8 bands, 160 irreducible k-points): 2 s on 4 vCPUs (AMD EPYC).", "Together these used 3.1 vCPU-hours."]}}